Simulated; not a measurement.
{"formula": "Tl2HgThBr6", "space_group": "R3", "property": "effective masses", "method": {"name": "r²SCAN+rVV10 without spin–orbit coupling or phonons, as the bare bands' conductivity masses, averaged over each edge's carriers at 300 K", "program": "The DFT code and BoltzTraP2 26.3.1"}, "notes": ["A carrier's mass is the harmonic mean over directions.", "The distance to the next band is the least at one k-point, among the states within 0.1 eV of the edge.", "In reality an actinide's 5f bands are much changed by spin–orbit coupling and by correlation, which are left out, so the figures for any edge that is made of them are only a rough guide.", "Coordinates of k are in the reciprocal axes of the conventional cell.", "The remaining notes are on the crystal's structure and ground state.", "Without spin–orbit coupling, the gap in r²SCAN+rVV10 of a halide of Tl or Pb is typically about 10% too narrow.", "With spin–orbit coupling a gap in r²SCAN+rVV10 is usually too narrow, so it needn't be nearer the real one than the gap without."], "caution": "Some of these results are doubtful; see the notes after them.", "structure": {"cell": {"a": 7.743, "c": 23.681}, "sites": [["Tl", "3a", 0, 0, 0], ["Tl", "3a", 0, 0, 0.4675], ["Hg", "3a", 0, 0, 0.145], ["Th", "3a", 0, 0, 0.6399], ["Br", "9b", 0.007, 0.4052, 0.2368], ["Br", "9b", 0.0748, 0.7346, 0.3761]], "relaxed_in": "r²SCAN+rVV10", "starting_structure": "a calculated one from the Alexandria database"}, "values": {"electron_mass_mₑ": 7.3, "electron_masses_by_direction_mₑ": {"in the ab plane": 6.3, "along c": 11}, "electron_density_of_states_mass_mₑ": 11, "effective_density_of_conduction_states_at_300_K_per_cm3": 9.2e+20, "conduction_bottom_at": "near k = (0.3, 0.21, 1.38)", "distance_to_the_next_conduction_band_eV": 0.06, "hole_mass_mₑ": 2.9, "hole_masses_by_direction_mₑ": {"in the ab plane": 5.2, "along c": 1.5}, "hole_density_of_states_mass_mₑ": 3.8, "effective_density_of_valence_states_at_300_K_per_cm3": 1.8e+20, "valence_top_at": "Γ", "distance_to_the_next_valence_band_eV": 0.22}, "ground_state": {"method": "r²SCAN+rVV10", "program": "dft", "energy_above_hull_meV_per_atom": 109, "magnetic_order": "none"}, "notes_on_the_results": {"notes": ["HSE06 puts the conduction bottom at zone-boundary point k = (0.5, 0, 0.5), so the electrons' masses may differ from these.", "With spin–orbit coupling the valence top is at a point near k = (0, 0, 0.25), so the holes' masses may differ from these.", "The remaining notes are on the crystal's structure and ground state.", "The crystal's relaxation moved far from the starting structure."], "on_the_method": {"known_error": "We have no test on bands as narrow as its electrons', whose masses depend strongly on the functional, and whose real carriers often hop as small polarons."}}, "run_times": {"this_property": ["r²SCAN+rVV10 single point with band energies, 2 runs (10 atoms, 25 k-points): 15 s (bands at 1 k-point) and 20 s (bands at 30 k-points) on 4 vCPUs (Intel Xeon).", "r²SCAN+rVV10 single point with band energies, 3 runs (10 atoms, 25 k-points): from 23 s (bands at 203 k-points) to 38 s (bands at 320 k-points) on 16 vCPUs (Intel Xeon), summing to 98 s.", "BoltzTraP2, band interpolation and Boltzmann transport (10 atoms, 10 bands, 193 irreducible k-points): 5 s on 4 vCPUs (Intel Xeon).", "Together these used 29 vCPU-minutes."]}}